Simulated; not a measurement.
{"formula": "AgPdF6", "space_group": "Cc", "property": "dielectric response", "method": {"name": "r²SCAN finite displacements for the vibrations and the Born charges, by forces and Berry phases, and HSE06 perturbation theory for the electronic permittivity, at 0 K, in its magnetic order", "program": "dft", "known_error": "In our tests of this method on magnetic insulators in which HSE06 gave a value, most of them with a U, the electronic permittivity was typically 5% from the measured one (12 crystals, whose mean errors reached 10%), and the static one typically 7% (15, many measured at room temperature, whose mean errors reached 21%), but no tested crystal had a moment on a 4d or 5d metal."}, "notes": ["Perturbation theory here doesn't take r²SCAN with spin, so the electronic permittivity is HSE06's, on the same structure.", "The indices and the reflectance, at normal incidence, hold well below the gap and above the vibrations, and the polarisability is by Clausius and Mossotti's relation. A single permittivity is a mean over directions, and the single index and the reflectance follow from the mean electronic permittivity. The principal indices are listed lowest first, and the birefringence is their spread.", "Tensors have x along a and y in the plane of a and b, and a Born tensor is that of the atom at its site's listed position, with a row for each direction of the field. An element's sites are numbered in the structure's order.", "The listed frequencies are harmonic, at Γ and transverse, with each degenerate set given once. Stability away from Γ wasn't calculated.", "The static permittivity is for a cell that keeps its shape, so it leaves out any part from a piezoelectric strain.", "The remaining notes are on the crystal's structure and ground state.", "r²SCAN can choose the wrong magnetic order, or give one to a crystal that really has none."], "caution": "Some of these results are doubtful; see the notes after them.", "values": {"static_permittivity": 9.69, "electronic_permittivity": 3.66, "ionic_permittivity": 6.03, "refractive_index": 1.91, "principal_refractive_indices": [1.872, 1.881, 1.987], "birefringence": 0.116, "reflectance_below_the_gap": 0.098, "electronic_polarisability_Å3_per_formula_unit": 11.8, "static_permittivity_tensor": [[5.51, 0, 0.1], [0, 17.0, 0], [0.1, 0, 6.57]], "electronic_permittivity_tensor": [[3.51, 0, 0.06], [0, 3.54, 0], [0.06, 0, 3.94]], "born_charges_e": [{"site": "Ag", "mean": 2.72, "tensor": [[2.5, 0.37, 0.05], [0.32, 2.63, -0.2], [0.07, -0.44, 3.04]]}, {"site": "Pd", "mean": 3.08, "tensor": [[2.68, 1.28, 0.06], [-1.21, 3.39, -0.02], [-0.1, 0.09, 3.18]]}, {"site": "F1", "mean": -1.03, "tensor": [[-0.79, 0.83, -0.67], [0.55, -1.21, 0.81], [-0.5, 0.95, -1.09]]}, {"site": "F2", "mean": -1.08, "tensor": [[-0.38, 0.01, 0.07], [0.39, -1.72, 1.19], [-0.23, 0.98, -1.13]]}, {"site": "F3", "mean": -0.83, "tensor": [[-1.29, 0.1, 0.57], [-0.09, -0.3, 0.09], [0.79, -0.12, -0.89]]}, {"site": "F4", "mean": -0.96, "tensor": [[-1.37, 0.13, 0.78], [0.34, -0.36, -0.22], [1.07, -0.17, -1.15]]}, {"site": "F5", "mean": -0.85, "tensor": [[-0.43, 0.12, -0.07], [0.61, -1.25, 0.73], [-0.53, 0.6, -0.87]]}, {"site": "F6", "mean": -1.05, "tensor": [[-0.91, 0.78, -0.81], [0.71, -1.18, 0.82], [-0.58, 0.76, -1.08]]}], "infrared_active_frequencies_cm-1": [36, 68, 78, 81, 105, 110, 118, 126, 131, 132, 162, 162, 164, 179, 186, 212, 214, 217, 227, 241, 245, 250, 257, 258, 269, 270, 299, 317, 328, 339, 341, 360, 368, 493, 495, 519, 524, 525, 535, 538, 554, 583, 584, 591, 620], "permittivity_that_each_adds": [3.29, 0.03, 0.01, 0.06, 0.08, 0.1, 0.09, 0.3, 0.14, 0.09, 0.2, 0.08, 0.4, 0.03, 0.01, 0.0, 0.01, 0.0, 0.0, 0.0, 0.0, 0.01, 0.0, 0.0, 0.0, 0.0, 0.0, 0.01, 0.0, 0.02, 0.01, 0.01, 0.01, 0.21, 0.01, 0.09, 0.08, 0.06, 0.0, 0.08, 0.24, 0.05, 0.06, 0.16, 0.0], "other_optical_frequencies_cm-1": [], "highest_polar_longitudinal_frequency_cm-1": 644}, "structure": {"cell": {"a": 4.99, "b": 8.648, "c": 9.748, "beta": 91.53}, "sites": [["Ag", "4a", 0, 0.1644, 0], ["Pd", "4a", 0.0135, 0.4749, 0.7493], ["F", "4a", 0.1587, 0.3635, 0.3655], ["F", "4a", 0.1859, 0.3195, 0.8665], ["F", "4a", 0.2114, 0.0308, 0.3622], ["F", "4a", 0.3293, 0.49, 0.6359], ["F", "4a", 0.3522, 0.1274, 0.6348], ["F", "4a", 0.362, 0.1817, 0.1306]], "relaxed_in": "r²SCAN", "starting_structure": "a calculated one from the Alexandria database"}, "ground_state": {"method": "r²SCAN", "program": "dft", "energy_above_hull_meV_per_atom": 0, "magnetic_order": "ferromagnetic"}, "notes_on_the_results": {"notes": ["Those differ slightly, which adds to the error of any difference between the runs, and can by itself fail a check.", "Of the 6.03 that the ions add to the mean permittivity, 3.29 comes from the vibration at 36 cm⁻¹ (kinetic energy 49% F and 47% Pd). The polar vibrations' mean frequency, weighted by what each adds and taken over inverse squares, is 48 cm⁻¹.", "The lowest optical vibration's kinetic energy is 49% F and 47% Pd, and the highest one's 75% F and 25% Pd.", "Where the gap without exact exchange is narrow or closed, as it is here, HSE06's electronic permittivity can be far off.", "For comparison, the crystal was relaxed again and calculated wholly in PBEsol, with a U of 5 eV on Ag. Its volume there is 0.9% larger. Its gap on the k-mesh is then 0.65 eV. That gives a mean electronic permittivity of 6.26 and a static one of 12.7, with the lowest vibration at 36 cm⁻¹. That relaxation, and any run in PBEsol with phonons or Berry phases, count in this record's times, but not in its values.", "The remaining notes are on the crystal's structure and ground state.", "The crystal's relaxation began in space group P-31c with 16 atoms in the primitive cell, and didn't keep that symmetry.", "Without a U, the gap in r²SCAN of a compound with moments on an open d shell can be several times too narrow."]}, "run_times": {"this_property": ["r²SCAN finite-difference Γ-point phonons with their ground state (16 atoms, 240 k-points, spin-polarised): 22 min on 16 vCPUs (Intel Xeon).", "r²SCAN single point with Berry-phase polarisation, 49 runs (16 atoms, 256 k-points, spin-polarised): 39 s to 3.8 min each on 16 vCPUs (Intel Xeon), summing to 54 min.", "HSE06 single point (16 atoms, 48 k-points, spin-polarised): 92 s on 16 vCPUs (Intel Xeon).", "HSE06 DFPT permittivity and Born charges with their ground state (16 atoms, 48 k-points, further k-points of its own for the field's response, spin-polarised): 12 min on 32 vCPUs (Intel Xeon).", "r²SCAN finite-difference Γ-point phonons with their ground state (16 atoms, 768 k-points, spin-polarised): 1.9 h on 16 vCPUs (Intel Xeon).", "PBEsol+U single point, 2 runs (32 atoms, 24 k-points, spin-polarised): 38 to 58 s each on 4 vCPUs (Intel Xeon).", "PBEsol+U single point, 3 runs (spin-polarised): from 20 s (16 atoms, 180 k-points) to 3.4 min (32 atoms, 128 k-points) on 16 vCPUs (Intel Xeon), summing to 5.5 min.", "PBEsol+U search for the lowest filling of the orbitals (32 atoms, 6 k-points, spin-polarised, light settings): 2.0 min on 4 vCPUs (Intel Xeon).", "PBEsol+U relaxation (32 atoms, 54 k-points, spin-polarised, 7 steps): 79 s on 16 vCPUs (Intel Xeon).", "PBEsol+U single point with band energies, 2 runs (16 atoms, 180 k-points, spin-polarised): 28 s (bands at 34 k-points) and 42 s (bands at 152 k-points) on 16 vCPUs (Intel Xeon).", "PBEsol+U DFPT Γ-point phonons, permittivity and Born charges with their ground state (16 atoms, 180 k-points, further k-points of its own for the field's response, spin-polarised): 7.4 min on 16 vCPUs (Intel Xeon).", "PBEsol+U DFPT Γ-point phonons with their ground state (16 atoms, 768 k-points, spin-polarised): 20 min on 16 vCPUs (Intel Xeon).", "Together these used 67 vCPU-hours."]}}